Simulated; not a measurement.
{"formula": "Nd", "space_group": "Im-3m", "property": "magnetic moments under pressure", "method": {"name": "r²SCAN, from cells of slightly less and more volume with the shape and atoms relaxed, at 0 K", "program": "our DFT code", "known_error": "In our tests of r²SCAN on three strongly magnetic metals, the net moment's fall with pressure was within 12% of the measured one in two of them, but three times too small in YFe₂, and in 29 crystals whose d ln m/d ln V was 1 or more, another meta-GGA found no magnetic order in half, and typically differed by a factor of two in the rest; none of those tests used our PAW files with 4f in the core."}, "notes": ["The remaining notes are on the crystal's structure and ground state.", "A real form can lie above another if it is made at high pressure or temperature. DFT can also misrank two forms, as r²SCAN puts rutile above anatase, and hcp Co above bcc.", "Nd is calculated as trivalent, with its 4f electrons held in the core, so their moment and levels are left out. Its PAW file is pslibrary's, regenerated with an added f projector that was set by agreement with VASP."], "caution": "Some of these results are doubtful; see the notes after them.", "structure": {"cell": {"a": 4.154}, "sites": [["Nd", "2a", 0, 0, 0]], "relaxed_in": "r²SCAN", "starting_structure": "a calculated one from the Materials Project"}, "values": {"log_moment_slope_with_log_volume": -0.08, "hydrostatic_bulk_modulus_GPa": 32.9}, "measured": ["Measured on Nd (α, P63/mmc): bulk modulus 31.8 GPa (298 K).", "Measured on Nd (P63/mmc): bulk modulus 32.7 GPa (298 K, isothermal).", "Measured on Nd (hexagonal, P63/mmc): bulk modulus 31.8 GPa."], "ground_state": {"method": "r²SCAN", "program": "our DFT code", "energy_above_hull_meV_per_atom": 112, "magnetic_order_without_4f_moments": "ferromagnetic"}, "notes_on_the_results": {"notes": ["With 2% less and more volume (steps of 0.02 in ln V), and the shape and atoms relaxed, in the same magnetic order, the pressure changes by +0.68 and −0.64 GPa, which is a bulk modulus of 32.9 GPa.", "The integral of the spin density's size, which is 0.50 μB per atom, changes by +0.19% when squeezed and by −0.12% when stretched, so d ln m/d ln V is −0.08. The net moment changes by +0.001 and −0.001 μB per formula unit.", "In this method a strain lowers the structure's energy, so it is mechanically unstable, and these results are for it with its symmetry kept.", "The remaining notes are on the crystal's structure and ground state.", "Another structure of this formula, a measured one (COD 9008526) in space group P6_3/mmc, lies 111 meV per atom below the crystal.", "DFT often gives a metal weak moments, outside its 4f shells, that the real one lacks, so this one's may not be real. In the real crystal, ordered 4f spins can induce such weak moments, and set their order."]}, "run_times": {"this_property": ["Our DFT code, r²SCAN relaxation in a fixed cell, 3 runs (1 atom, 19×19×19 k-mesh, spin-polarised, 1 step): 14 to 16 s each on 4 vCPUs (AMD EPYC), summing to 46 s."]}}